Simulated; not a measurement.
{"formula": "Mn2Pd2Pt", "space_group": "Immm", "property": "relaxed structure and formation energy", "method": {"name": "r²SCAN", "program": "our DFT code", "known_error": "On magnetic metals in our tests, it missed measured formation enthalpies by 0.08 eV per atom and volumes by 2% on average. Its competing phases and elements may have used any of our builds. Put on one zero, their energies agreed within 0.13 meV per atom in nine of ten, but about one magnetic run in fifty ended in another state."}, "notes": ["A learned potential took the relaxation's first steps, and DFT finished it. No distortion of lower symmetry was looked for, except any that an order of spins or orbitals brings, so the crystal may be unstable against one.", "The values with spin–orbit coupling rest on a further run, with no atom moved and the spins started along c. All the others leave it out. In our tests on six compounds, our DFT code and VASP differed by 0.01 eV per atom on average in the coupling's effect on the formation energy.", "The hull is built from a list of measured and predicted phases of these elements, in the same method. Most of those were relaxed by a learned potential and then loosely by DFT, which in a few left the potential's cell as it was.", "In our tests the cohesive energies of 22 transition metals missed by 0.4 eV per atom on average, and a compound carries its elements' errors in proportion.", "The states at the Fermi level are averaged over about 0.1 eV.", "The formation energy is relative to antiferromagnetic δ-Mn (lower in r²SCAN than its usual form), fcc Pd (ferromagnetic in r²SCAN, unlike the real metal; the moments lower that metal by about 10 meV per Pd atom) and fcc Pt.", "Our list of phases has no other structure of this formula, so none was compared.", "r²SCAN can give a metal moments that are too large, or that the real one lacks, and can choose the wrong order.", "r²SCAN's large moments on Mn made several metals' volumes over 5% too large in our tests."], "caution": "Some of these results are doubtful; see the notes after them.", "structure": {"cell": {"a": 2.834, "b": 3.664, "c": 14.277}, "sites": [["Mn", "4i", 0, 0, 0.3983], ["Pd", "4i", 0, 0, 0.1959], ["Pt", "2a", 0, 0, 0]], "relaxed_in": "r²SCAN", "before_relaxation": {"source": "a calculated one from the Alexandria database", "space_group": "Immm", "cell": {"a": 2.922, "b": 3.532, "c": 14.676}, "sites": [["Mn", "4i", 0, 0, 0.3985], ["Pd", "4i", 0, 0, 0.1948], ["Pt", "2a", 0, 0, 0]]}}, "values": {"formation_energy_eV_per_atom": -0.541, "energy_above_hull_meV_per_atom": 35, "cohesive_energy_eV_per_atom": 4.61, "band_gap_eV": 0.0, "states_at_fermi_level_per_eV_per_atom": 0.41, "unenhanced_sommerfeld_coefficient_mJ_per_K2_per_mol_of_atoms": 0.97, "density_g_per_cm3": 11.6, "volume_Å3_per_atom": 14.83, "magnetic_order": "antiferromagnetic", "kind_of_order_is_decided_in_this_method": true, "net_moment_μB_per_formula_unit": 0.0, "formation_energy_with_spin_orbit_eV_per_atom": -0.529, "band_gap_with_spin_orbit_eV": 0.0, "states_at_fermi_level_with_spin_orbit_per_eV_per_atom": 0.42, "dimensions_of_bonding": 3, "is_polar": false, "nearest_neighbours_Å": {"Mn–Pd": 2.68, "Mn–Pt": 2.73}, "neighbours": {"Mn": "5 Pd (4 at 2.68 and 1 at 2.89 Å), 4 Pt at 2.73 Å and 3 Mn (2 at 2.83 and 1 at 2.90 Å) [cuboctahedron]", "Pd": "5 Mn (4 at 2.68 and 1 at 2.89 Å), 6 Pd (4 at 2.78 and 2 at 2.83 Å) and 1 Pt at 2.80 Å [cuboctahedron]", "Pt": "8 Mn at 2.73 Å, 2 Pd at 2.80 Å and 2 Pt at 2.83 Å [cuboctahedron]"}, "lowest_mixture_of_other_formulas": [{"formula": "MnPd2", "space_group": "Pnma", "share_of_atoms": 0.6, "formation_energy_eV_per_atom": -0.454, "structure_is_from": "the Materials Project"}, {"formula": "MnPt", "space_group": "P4/mmm", "share_of_atoms": 0.4, "formation_energy_eV_per_atom": -0.76, "structure_is_from": "the Materials Project"}], "energy_above_that_mixture_meV_per_atom": 35}, "notes_on_the_results": {"notes": ["In its magnetic order, a distortion shifts atoms by up to 0.02 Å, which is averaged out in the structure that is given."]}, "run_times": {"relaxation_and_ground_state": ["The learned potential PET-OMat, first guess at the structure, which DFT may not use (5 atoms): 8 s on 4 vCPUs (Intel Xeon).", "Our DFT code, r²SCAN single point, 11 runs (spin-polarised): from 11 s (5 atoms, 640 k-points, light settings) to 42 s (5 atoms, 1,296 k-points) on 4 vCPUs, summing to 3.7 min.", "Our DFT code, r²SCAN single point, 12 runs (10 atoms, spin-polarised): from 8 s (400 k-points, light settings) to 36 s (675 k-points) on 16 vCPUs, summing to 3.1 min.", "Our DFT code, r²SCAN relaxation, 4 runs (spin-polarised): from 9 s (10 atoms, 280 k-points, 5 steps) to 50 s (10 atoms, 675 k-points, 4 steps) on 16 vCPUs, summing to 93 s.", "Our DFT code, r²SCAN single point with band energies (10 atoms, 675 k-points, bands at 431 k-points, spin-polarised): 35 s on 16 vCPUs (AMD EPYC).", "Our DFT code, r²SCAN single point with density of states (10 atoms, 135 k-points, 1,080-point k-mesh for the density of states, spin-polarised): 20 s on 16 vCPUs (AMD EPYC).", "Our DFT code, r²SCAN+SOC single point with density of states (10 atoms, 135 k-points, 1,080-point k-mesh for the density of states): 51 s on 16 vCPUs (AMD EPYC).", "Together these used 2.0 vCPU-hours."]}}